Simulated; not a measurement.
{"formula": "SnTa2O6", "space_group": "C2/c", "property": "doping limits", "method": {"name": "r²SCAN supercells of the charged native defects, at one k-point, corrected for their size, and set against HSE06's band edges", "program": "VASP 6.6.1, with our DFT code for the band edges and the permittivity, and pydefect 0.10.1 for the correction", "known_error": "Where two crystals' limits differed by 0.75 eV or more, the one with the lower value had reached the higher measured carrier density in 26 of 26 p-type pairs, mostly against three oxides, and 36 of 47 n-type ones, and in wide gaps the limits can be too hopeful by 0.7 eV or more."}, "notes": ["The limits are from vacancies of Sn, Ta and O; interstitial Sn, Ta and O; the antisites O on Ta, O on Sn, Ta on O, Ta on Sn, Sn on O and Sn on Ta. Net charges are in brackets, with any spin. With its electrons paired, each is taken at its usual charges, or, if it has none, at growing charges of both signs, up to one that is too great for it, and beyond 4 only as far as its ions' full charges lead. Unpaired electrons are tried where one of those states has a level for them. A listed state needn't be the defect's stable one anywhere in the gap, and at a high charge may include carriers that the host traps beside it. The supercell has 72 atoms, and its images lie 10.4 Å apart. There, at one mean-value k-point, away from Γ, VASP relaxed 107 defect structures with PBEsol, and then, with r²SCAN, each defect's best at each charge that it held. A relaxation stops, often at its first step in the second functional, once it is predicted to gain under 4 meV more in the first or 8 meV in the second, and that gain is counted. One that runs out of steps may have up to 50 meV left. The size correction (after Kumagai and Oba) uses a static permittivity of 21 to 123 by axis.", "A limit is the Fermi level at which the first of these native defects costs nothing, and says nothing of whether a dopant dissolves or is shallow.", "The remaining notes are on the crystal's structure and ground state.", "The gap in r²SCAN is typically 20 to 30% too narrow, by our tests."], "structure": {"cell": {"a": 17.264, "b": 4.87, "c": 5.556, "beta": 91.38}, "sites": [["Sn", "4e", 0, 0.2289, 0.25], ["Ta", "8f", 0.1699, 0.2434, 0.6635], ["O", "8f", 0.073, 0.08, 0.5945], ["O", "8f", 0.1442, 0.4594, 0.928], ["O", "8f", 0.2188, 0.062, 0.3515]], "relaxed_in": "r²SCAN", "starting_structure": "a calculated one from the Materials Project"}, "values": {"host_band_gap_eV": 3.03, "p_type_limit_above_valence_band_eV": null, "n_type_limit_below_conduction_band_eV": 0.85, "growth_for_these_limits": "the best for each doping"}, "ground_state": {"method": "r²SCAN", "program": "our DFT code", "energy_above_hull_meV_per_atom": 0, "magnetic_order": "none"}, "notes_on_the_results": {"notes": ["Aligned by the mean electrostatic potential, HSE06's valence-band top lies 0.29 eV below r²SCAN's, and its conduction-band bottom 0.33 eV above r²SCAN's, whose gap is 2.42 eV with the supercell's settings. These values leave out spin–orbit coupling, which narrows the ground state's gap by 0.05 eV. HSE06 can make a gap this wide too narrow, and both limits too hopeful. In our tests the limits were up to 0.7 eV too hopeful in main-group oxides and nitrides, and the gaps fell shortest in salts, while those of titanates and a tantalate were about right. The chemical potentials are bounded by the crystal's competing phases, calculated in our DFT code with r²SCAN at 0 K, and by O₂ at 1000 K and 1 bar, with free energies from CODATA and the NIST-JANAF tables. Any lower form of its own formula is ignored.", "p-type limit: not settled, since the whole cell rearranged around one form of Ta on O (7+), which might pin first. The structures that did settle put it at 0.72 eV or more, counted from the valence-band top into the gap. With the Fermi level at that value, interstitial Sn (4+) costs nothing. This is with chemical potentials, counted from the elements at 0 K, of −0.51 eV for Sn, −4.44 eV for Ta and −2.55 eV for O, in equilibrium with solid SnO₂ from the Materials Project and solid Ta₂O₅ (structure by analogy). The limit depends on how stable solid Ta₂O₅ really is, for which only a predicted structure was used.", "In that growth, with the Fermi level at the valence-band top, the formation energies, in the order in which the donors would pin it, are −2.90 eV for interstitial Sn (4+), −2.72 eV for interstitial Ta (5+), −1.46 eV for interstitial Sn (3+, spin 1/2), −1.50 eV for Sn on O (4+), −0.56 eV for the O vacancy (2+), −0.94 eV for interstitial Ta (4+, spin 1/2), −0.63 eV for Ta on Sn (3+), −0.82 eV for Ta on O (6+, spin 1/2), −0.27 eV for Ta on O (7+), −0.03 eV for interstitial Sn (2+), 0.27 eV for Ta on O (5+), 0.25 eV for Sn on O (3+, spin 1/2), 0.64 eV for Ta on Sn (2+, spin 1/2), 1.69 eV for Ta on O (4+, spin 1/2), 2.16 eV for Sn on O (2+), 3.33 eV for Ta on O (3+), 5.17 eV for Ta on O (2+, spin 1/2), 6.13 eV for O on Sn (2+), 10.45 eV for O on Ta (3+), 9.53 eV for O on Ta (2+, spin 1/2), 6.91 eV for O on Sn (+, spin 1/2), 8.62 eV for Ta on O (+) and 10.47 eV for O on Ta (+). Where a defect costs more at a greater charge, by these energies it never takes that charge with the Fermi level in the gap. Interstitial Sn (4+) has 4 O at 2.07 to 2.22 Å, and one Sn atom has moved 1.3 Å away from it.", "n-type limit: 0.85 eV, counted from the conduction-band bottom into the gap. With the Fermi level there, the Sn vacancy (2−) costs nothing. This is in the growth that favours n-type doping most, with chemical potentials, counted from the elements at 0 K, of 0.00 eV for Sn, −3.18 eV for Ta and −3.06 eV for O, in equilibrium with elemental Sn and solid Ta₂O₅ (structure by analogy).", "In that growth, with the Fermi level at the conduction-band bottom, the formation energies, in the order in which the acceptors would pin it, are −1.71 eV for the Sn vacancy (2−), −2.25 eV for the Ta vacancy (5−), −0.37 eV for Sn on Ta (−), −1.49 eV for O on Sn (4−), −2.15 eV for O on Ta (7−), −1.65 eV for O on Ta (6−, spin 1/2), −0.27 eV for interstitial O (2−), −0.27 eV for the Ta vacancy (4−, spin 1/2), 0.22 eV for O on Sn (3−, spin 1/2), 1.39 eV for O on Ta (5−), 3.42 eV for O on Ta (4−, spin 1/2), 2.36 eV for O on Sn (2−), 6.52 eV for O on Ta (3−), 4.88 eV for Sn on O (2−), 8.62 eV for Ta on O (3−), 7.63 eV for O on Ta (2−, spin 1/2), 8.98 eV for Ta on O (2−, spin 1/2), 5.33 eV for Sn on O (−, spin 1/2), 8.61 eV for Ta on O (−) and 9.82 eV for O on Ta (−). Where a defect costs more at a greater charge, by these energies it never takes that charge with the Fermi level in the gap. Around the Sn vacancy (2−), its 4 nearest O (at first 2.16 to 2.38 Å away) move about 0.1 Å outwards.", "O on Sn (4+) and O on Sn (3+) are left out, since each doesn't hold that charge here, and takes electrons from the valence band or from distant atoms. Sn on O (4−), Sn on O (3−), Sn on Ta (3−) and Sn on Ta (2−) are left out, since each doesn't hold that charge here, and gives electrons to the conduction band or to distant atoms. Whether a defect holds a charge was tested only in PBEsol or r²SCAN, so a state that is left out might be held with the Fermi level between r²SCAN's band edge and HSE06's. A hole or an electron in a wide orbital that is made of a band's own states is taken to move with that band's edge from r²SCAN to HSE06. The formation energies above include that change, which is 0.57 eV for O on Ta (3+) and 0.57 eV for O on Sn (+, spin 1/2).", "The remaining notes are on the crystal's structure and ground state.", "The crystal's relaxation began in space group Cc with 18 atoms in the primitive cell, and ended within 0.03 Å of the higher symmetry of space group C2/c."]}, "run_times": {"this_property": ["Our DFT code, r²SCAN single point (18 atoms, 36 k-points): 8 s on 4 vCPUs (AMD EPYC).", "Our DFT code, HSE06 single point with band energies (18 atoms, 36 k-points, bands at 3 k-points): 67 s on 16 vCPUs (AMD EPYC).", "Our DFT code, r²SCAN single point with band energies (18 atoms, 100 k-points, bands at 4 k-points): 13 s on 4 vCPUs (AMD EPYC).", "Our DFT code, r²SCAN DFPT Γ-point phonons, permittivity and Born charges with their ground state (18 atoms, 72 k-points, further k-points of its own for the field's response): 49 s on 16 vCPUs (AMD EPYC).", "pydefect, finite-size charge corrections, 151 runs: 1 to 4 s each on 4 vCPUs, summing to 6.4 min.", "Its runs, timed or not, include those on the perfect crystal, and any on an element, but not those behind its hull of competing phases."]}}